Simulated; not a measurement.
{"formula": "Sr2CrSnO6", "space_group": "C2/m", "property": "electric field gradients and quadrupole couplings", "method": {"name": "r²SCAN+U (U = 1 eV on Cr)", "program": "dft", "known_error": "In our tests on 74 crystals, none a known magnet or with a U, 83 quadrupole couplings lay typically 10% from the measured ones, but small ones can be far off, and in four salts with nearly degenerate d orbitals Fe's Mössbauer splittings were mostly 1.6 to 3 times too large."}, "notes": ["The gradients are for atoms at rest. Vzz is the tensor's principal value of largest size. A coupling is the size of eQVzz/h, for the isotope's tabulated quadrupole moment Q (Stone, IAEA, INDC(NDS)-0833, 2021). A site's number counts its element's sites in the structure's order.", "Spin–orbit coupling is left out, which can move the gradients at and beside Sn. In our tests it moved some heavy elements' by next to nothing, and Bi's in Bi₂Se₃ by over half.", "The gradients are those of the magnetic state, whose order, uneven filling of the orbitals or slight distortion can give a site a gradient or an asymmetry that the structure's symmetry forbids. Where it makes a site's atoms differ, the largest is given. An NQR line leaves out the hyperfine field of that order, which would split it.", "The remaining notes are on the crystal's structure and ground state.", "r²SCAN+U can choose the wrong magnetic order, or give one to a crystal that really has none.", "With a U, an order of the d orbitals can distort a crystal far more than it really does."], "caution": "Some of these results are doubtful; see the notes after them.", "structure": {"cell": {"a": 9.666, "b": 5.528, "c": 5.58, "beta": 124.83}, "sites": [["Sr", "4i", 0.2509, 0, 0.7535], ["Cr", "2a", 0, 0, 0], ["Sn", "2d", 0, 0.5, 0.5], ["O", "4i", 0.2466, 0, 0.298], ["O", "8j", 0.0268, 0.241, 0.7879]], "relaxed_in": "r²SCAN+U (U = 1 eV on Cr)", "starting_structure": "a calculated one from the Alexandria database"}, "values": {"sites": {"Sr": {"Vzz_1e21_V_per_m2": 3.42, "asymmetry": 0.8, "isotope": "87Sr", "quadrupole_coupling_size_MHz": 25.3, "highest_NQR_line_MHz": 3.98}, "Cr": {"Vzz_1e21_V_per_m2": -8.18, "asymmetry": 0.0, "isotope": "53Cr", "quadrupole_coupling_size_MHz": 29.7, "highest_NQR_line_MHz": 14.8}, "Sn": {"Vzz_1e21_V_per_m2": -5.02, "asymmetry": 0.19}, "O1": {"Vzz_1e21_V_per_m2": 9.64, "asymmetry": 0.03, "Vzz_axis": "along its bonds to Cr and Sn", "isotope": "17O", "quadrupole_coupling_size_MHz": 5.97, "highest_NQR_line_MHz": 1.79}, "O2": {"Vzz_1e21_V_per_m2": 8.08, "asymmetry": 0.43, "Vzz_axis": "along its bonds to Cr and Sn", "isotope": "17O", "quadrupole_coupling_size_MHz": 5.0, "highest_NQR_line_MHz": 1.45}}}, "ground_state": {"method": "r²SCAN+U", "program": "dft", "energy_above_hull_meV_per_atom": 51, "magnetic_order": "ferromagnetic"}, "notes_on_the_results": {"notes": ["By Löwdin's projections, O1's p orbital along the axis of Vzz holds 1.53 electrons, and the two across it 1.76 each on average; O2's p orbital along the axis of Vzz holds 1.54 electrons, and the two across it 1.73 each on average. These counts move charge from anions to cations, so they compare only between sites with like neighbours, and to about 0.03 electron. In our tests such counts followed large changes of a gradient, but not always those of about 10%.", "Where the asymmetry is near 1, Vzz's sign and axis say little.", "The remaining notes are on the crystal's structure and ground state.", "The crystal's relaxation began in space group Fm-3m with 10 atoms in the primitive cell, and didn't keep that symmetry.", "The electrons with a U may settle in several states, and this is the lowest that a search found in this cell.", "In our tests on oxides of tetravalent or pentavalent Cr, so narrow a gap in r²SCAN with a U was typically a quarter of HSE06's. So it may be several times too narrow, though the only one that we could set against measurement was too wide."]}, "run_times": {"this_property": ["r²SCAN+U single point with electric field gradients (20 atoms, 200 k-points, spin-polarised): 30 s on 16 vCPUs (AMD EPYC).", "r²SCAN+U single point (20 atoms, 200 k-points, spin-polarised): 56 s on 16 vCPUs (AMD EPYC).", "Together these used 23 vCPU-minutes."]}}